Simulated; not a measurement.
{"material": "amorphous SiO₂/largely crystalline HfO₂ with an oxide layer of 75% Gd and 25% Ba", "family": "dipole layers between amorphous silica and largely crystalline hafnia", "design": {"dopant": "Ba", "codopant": "Gd", "share": 75}, "added_cations_1e14_per_cm2": {"Ba": 1.81, "Gd": 5.44}, "method": "Learned potentials made this structure. NEP89 quenched the two films, and PET-MAD relaxed them, and then, with every mass set to 25 u, melted the middle of the stack at 5000 K, held it at 3200 K for 4.5 ps, cooled it to 1400 K in 9 ps and then to 100 K, and relaxed it. r²SCAN in VASP at 420 eV (PAW, Γ point, dipole correction) then relaxed it for up to 12 steps, towards 0.12 eV/Å. Atoms tagged 0 stayed where the potentials put them, and those tagged 2 moved as one body. A threshold shift is the vacuum step of a blank, which is the same stack with a layer of HfO₂, less this stack's. The learned potential is poor for open 4f shells, so it melted Y in place of Gd, and only the DFT relaxation tells the two apart. There Gd is trivalent, with its 4f electrons held in the core, so their levels are left out of the gap. Our DFT code has no PAW file of Eu, Gd or Yb with 4f in the core, so VASP calculated these cells. The undoped ones are our DFT code's.", "check_against_measurements": "This method missed its check: for six elements, differences between mean shifts were 0.32 V off, where 0.25 was allowed and predicting no change gives 0.44. That supports a large change's direction, and not its size. The other quantities are unchecked. No measured shift was compared for Ba. Measured with Gd alone, in other stacks: about −0.35 V from a cap of unknown dose, though +0.11 V without the gate's silicon overlayer (Caraveo-Frescas et al., Applied Physics Letters, 2012).", "limits": "There is no silicon channel, gate metal or fixed charge, and the layer was put at the interface by hand. The potentials have no explicit long-range electrostatics. PET-MAD's energies favour large dipoles more than r²SCAN's do, so it probably exaggerates differences between layers. The slab's free faces can set its gap. The melt's height is fixed by an assumed volume for each oxide, which the added thickness mostly repeats.", "note": "This is one small glass. Its step scatters from glass to glass by 0.6 to 1.2 V, depending on the layer, so only the mean of many is a prediction. A state's shares are of its weight inside VASP's PAW spheres, and another division would give other shares.", "zero_of_the_shifts": "The blank only adds HfO₂ to HfO₂, which should shift nothing, yet its vacuum step lies 0.26 ± 0.05 V from that of the stack with no layer, for an unknown cause. So the zero of these shifts is unsure by about that much, and those from the blank were mostly more negative than the measured ones.", "threshold_shift_of_all_cells_V": {"mean": -0.857, "standard_error": 0.074, "cells": 128, "mean_from_the_stack_with_no_layer": -0.592}, "r2SCAN": {"vacuum_step_hafnia_less_silica_eV": 0.088, "slab_gap_eV": 3.791, "highest_filled_state_shares": {"O": 0.95, "Si": 0.0, "Hf": 0.05, "Gd": 0.0, "Ba": 0.0}, "lowest_empty_state_shares": {"O": 0.35, "Si": 0.09, "Hf": 0.19, "Gd": 0.35, "Ba": 0.02}, "threshold_shift_V": -1.917, "largest_force_left_eV_per_angstrom": 0.06, "dopants": {"Ba": {"effective_coordination_number": 4.31, "oxygen_bond_angstrom": 2.666, "share_of_its_oxygens_on_Si": 0.6, "share_of_its_oxygens_on_Hf": 0.4}, "Gd": {"effective_coordination_number": 5.3, "oxygen_bond_angstrom": 2.289, "share_of_its_oxygens_on_Si": 0.42, "share_of_its_oxygens_on_Hf": 0.58}}, "Si_O_Si_bridges": 43, "oxygens_on_one_Si": 10, "O_O_bonds": 0}, "structure_from_the_learned_potentials": {"cell_angstrom": [10.5, 10.5, 29.0], "elements": "O O Si O O Si O O O O Si Si O Si O O Si Si Si O Si O O O Si Si O O O O Si Si O O O O Si O O O O O Si O Si Si O Si O O O O Si O O O O O O O O Si O Si Si Si O O Si O O O O O Hf O O O O O O Hf Hf Hf Hf O Hf Hf O O O O O O O Hf O Hf O O O O O O Hf O Hf Hf O O Hf O Hf O O O O O Hf Hf Hf O O Hf O O O Hf O O O Hf Hf O O Hf O O O O Hf Hf O O Gd O O Gd Gd O O Gd Ba Ba O Gd O O O Gd O O O", "tags": "1001110011011110011100101001010001101000000101000011000101100111111101012112212121111221111122222121122112221122212211111111222211122122121122221111111111111111111", "positions_angstrom": [[2.1, 7.076, 9.964], [4.109, 6.675, 7.263], [1.584, 4.051, 7.786], [6.711, 10.168, 12.308], [7.72, 6.232, 10.475], [1.479, 5.669, 10.392], [2.352, 7.379, 5.51], [8.678, 5.124, 7.404], [2.254, 1.442, 9.631], [8.765, 3.584, 9.543], [1.629, 8.667, 6.231], [9.049, 6.331, 11.367], [9.354, 10.25, 11.921], [1.818, 8.558, 9.411], [8.713, 5.494, 12.734], [1.655, 8.47, 7.857], [7.398, 9.168, 8.319], [2.368, 9.012, 13.667], [7.892, 10.462, 11.235], [6.166, 4.748, 13.972], [3.836, 0.393, 6.088], [2.869, 3.189, 7.318], [1.221, 9.332, 12.564], [0.127, 3.354, 7.622], [2.064, 5.769, 13.347], [7.943, 5.652, 6.04], [7.91, 9.407, 5.219], [0.466, 9.111, 10.112], [6.96, 10.434, 7.399], [4.763, 0.709, 10.267], [5.672, 6.67, 7.683], [6.789, 10.482, 5.778], [5.194, 10.15, 5.538], [3.148, 9.44, 9.702], [3.858, 9.468, 13.148], [5.534, 3.272, 6.445], [10.422, 9.1, 11.633], [0.074, 8.82, 5.743], [6.182, 8.06, 8.379], [6.534, 6.389, 6.352], [7.602, 4.289, 5.167], [2.514, 9.981, 5.836], [3.943, 3.288, 6.089], [8.143, 1.4, 10.568], [9.007, 8.393, 5.945], [9.689, 4.28, 13.24], [3.984, 0.674, 7.694], [2.973, 6.073, 6.257], [8.116, 2.613, 7.07], [3.692, 1.853, 5.334], [9.492, 3.659, 14.681], [1.789, 4.436, 9.401], [9.042, 3.619, 7.918], [3.614, 4.779, 5.435], [7.008, 1.477, 5.134], [5.272, 7.164, 10.726], [8.846, 6.849, 5.392], [2.322, 5.373, 11.783], [7.429, 3.239, 12.103], [8.65, 8.45, 7.544], [5.913, 5.393, 8.651], [3.52, 0.585, 9.249], [9.901, 3.235, 11.95], [8.558, 2.884, 10.999], [6.01, 3.881, 12.607], [6.096, 5.873, 10.277], [10.376, 5.756, 10.61], [5.575, 4.659, 11.224], [7.038, 2.917, 5.904], [7.582, 9.502, 9.913], [1.665, 5.462, 7.008], [0.556, 5.195, 13.534], [0.519, 5.902, 23.86], [9.363, 2.493, 20.236], [2.711, 4.09, 19.678], [8.159, 7.643, 21.851], [5.439, 0.648, 22.046], [1.632, 5.878, 19.739], [8.203, 2.391, 23.805], [4.238, 7.661, 18.226], [0.514, 2.402, 23.865], [5.814, 9.129, 17.664], [2.831, 7.792, 19.736], [0.227, 5.893, 18.33], [5.321, 5.751, 18.409], [0.512, 9.404, 23.866], [6.911, 4.142, 23.432], [8.005, 7.498, 19.653], [9.246, 9.346, 20.183], [2.393, 2.37, 15.429], [4.862, 1.546, 15.716], [6.817, 5.811, 19.913], [8.159, 4.14, 21.847], [8.203, 9.388, 23.811], [5.438, 4.147, 22.042], [1.661, 7.653, 23.437], [0.188, 0.65, 22.049], [2.73, 0.595, 19.782], [2.909, 7.659, 21.85], [6.568, 4.035, 18.044], [6.455, 0.622, 18.088], [8.159, 0.639, 21.853], [5.438, 7.651, 22.044], [9.274, 0.769, 18.281], [5.409, 2.333, 18.577], [0.186, 7.652, 22.05], [4.323, 2.398, 22.332], [6.91, 7.643, 23.436], [6.861, 2.342, 19.971], [6.744, 7.253, 17.869], [1.659, 0.652, 23.44], [8.208, 5.887, 23.806], [9.574, 2.397, 22.334], [4.129, 2.395, 20.216], [5.762, 2.396, 23.86], [2.954, 9.404, 23.81], [4.746, 5.832, 16.357], [1.56, 2.334, 20.001], [7.985, 4.132, 19.683], [2.948, 0.693, 16.358], [0.061, 2.364, 18.65], [6.788, 9.121, 15.88], [1.644, 7.824, 18.031], [7.848, 0.489, 19.69], [2.91, 4.15, 21.846], [2.96, 5.902, 23.801], [2.957, 2.406, 23.808], [9.576, 5.896, 22.333], [9.548, 7.765, 11.923], [1.349, 3.885, 17.976], [4.092, 5.836, 20.114], [9.572, 9.399, 22.337], [6.908, 0.642, 23.437], [6.828, 9.186, 19.544], [5.766, 5.896, 23.856], [4.326, 5.899, 22.328], [9.368, 5.839, 20.154], [0.188, 4.147, 22.048], [1.545, 9.474, 19.954], [4.036, 9.457, 20.216], [1.664, 4.15, 23.435], [4.322, 9.4, 22.335], [5.761, 9.396, 23.863], [2.909, 0.656, 21.853], [4.99, 9.218, 11.143], [2.854, 4.88, 14.401], [1.38, 0.76, 17.797], [0.062, 9.405, 18.399], [2.969, 7.307, 16.354], [2.346, 7.328, 13.792], [4.237, 9.452, 16.233], [4.537, 3.729, 15.216], [2.675, 2.514, 11.719], [7.457, 6.422, 15.54], [0.994, 6.013, 16.406], [0.988, 4.007, 15.695], [9.407, 7.471, 18.119], [3.882, 0.92, 18.144], [4.058, 3.973, 18.166], [5.622, 10.353, 14.603], [2.002, 9.617, 15.11], [4.869, 2.817, 13.048], [9.414, 4.135, 18.147]]}, "structure_after_r2SCAN": {"cell_angstrom": [10.5, 10.5, 29.0], "elements": "O O Si O O Si O O O O Si Si O Si O O Si Si Si O Si O O O Si Si O O O O Si Si O O O O Si O O O O O Si O Si Si O Si O O O O Si O O O O O O O O Si O Si Si Si O O Si O O O O O Hf O O O O O O Hf Hf Hf Hf O Hf Hf O O O O O O O Hf O Hf O O O O O O Hf O Hf Hf O O Hf O Hf O O O O O Hf Hf Hf O O Hf O O O Hf O O O Hf Hf O O Hf O O O O Hf Hf O O Gd O O Gd Gd O O Gd Ba Ba O Gd O O O Gd O O O", "tags": "1001110011011110011100101001010001101000000101000011000101100111111101012112212121111221111122222121122112221122212211111111222211122122121122221111111111111111111", "positions_angstrom": [[2.263, 6.969, 9.896], [4.109, 6.675, 7.263], [1.584, 4.051, 7.786], [6.86, 10.09, 12.266], [7.856, 6.064, 10.463], [1.655, 5.565, 10.363], [2.352, 7.379, 5.51], [8.678, 5.124, 7.404], [2.217, 1.304, 9.655], [8.77, 3.538, 9.508], [1.629, 8.667, 6.231], [9.188, 6.148, 11.351], [9.472, 10.093, 11.941], [1.898, 8.454, 9.405], [8.976, 5.212, 12.673], [1.655, 8.47, 7.857], [7.398, 9.168, 8.319], [2.528, 8.662, 13.601], [8.045, 10.344, 11.198], [6.452, 4.446, 13.852], [3.836, 0.393, 6.088], [2.869, 3.189, 7.318], [1.299, 9.038, 12.608], [0.127, 3.354, 7.622], [2.309, 5.409, 13.246], [7.943, 5.652, 6.04], [7.91, 9.407, 5.219], [0.544, 8.919, 10.154], [6.96, 10.434, 7.399], [4.758, 0.684, 10.26], [5.672, 6.67, 7.683], [6.789, 10.482, 5.778], [5.194, 10.15, 5.538], [3.225, 9.35, 9.654], [3.957, 9.206, 13.039], [5.534, 3.272, 6.445], [10.501, 8.899, 11.676], [0.074, 8.82, 5.743], [6.182, 8.06, 8.379], [6.534, 6.389, 6.352], [7.602, 4.289, 5.167], [2.514, 9.981, 5.836], [3.943, 3.288, 6.089], [8.389, 1.19, 10.385], [9.007, 8.393, 5.945], [9.917, 3.928, 13.069], [3.984, 0.674, 7.694], [2.973, 6.073, 6.257], [8.116, 2.613, 7.07], [3.692, 1.853, 5.334], [9.688, 3.201, 14.45], [1.874, 4.345, 9.361], [9.042, 3.619, 7.918], [3.614, 4.779, 5.435], [7.008, 1.477, 5.134], [5.432, 7.024, 10.808], [8.846, 6.849, 5.392], [2.575, 5.177, 11.66], [7.641, 2.966, 11.996], [8.65, 8.45, 7.544], [5.913, 5.393, 8.651], [3.516, 0.518, 9.245], [10.12, 2.974, 11.73], [8.736, 2.673, 10.868], [6.23, 3.614, 12.498], [6.218, 5.742, 10.284], [10.559, 5.692, 10.602], [5.777, 4.446, 11.152], [7.038, 2.917, 5.904], [7.622, 9.386, 9.912], [1.665, 5.462, 7.008], [0.848, 4.705, 13.359], [0.968, 5.192, 23.484], [9.766, 1.776, 19.888], [3.158, 3.393, 19.34], [8.608, 6.933, 21.475], [5.888, -0.062, 21.67], [2.081, 5.172, 19.461], [8.652, 1.682, 23.429], [4.596, 7.04, 17.932], [0.962, 1.692, 23.489], [6.148, 8.47, 17.488], [3.211, 7.113, 19.417], [0.652, 5.228, 18.075], [5.75, 5.087, 18.126], [0.961, 8.695, 23.49], [7.36, 3.433, 23.057], [8.428, 6.831, 19.323], [9.692, 8.653, 19.793], [2.809, 1.797, 15.062], [5.352, 1.162, 15.772], [7.27, 5.117, 19.588], [8.608, 3.431, 21.471], [8.652, 8.678, 23.435], [5.887, 3.438, 21.667], [2.11, 6.943, 23.061], [0.637, -0.06, 21.673], [3.145, -0.081, 19.47], [3.358, 6.949, 21.474], [6.963, 3.413, 17.681], [6.874, -0.082, 17.753], [8.608, -0.07, 21.477], [5.887, 6.941, 21.669], [9.686, 0.13, 17.912], [5.815, 1.642, 18.118], [0.635, 6.943, 21.674], [4.772, 1.688, 21.956], [7.358, 6.933, 23.06], [7.291, 1.672, 19.521], [7.096, 6.626, 17.639], [2.108, -0.057, 23.064], [8.657, 5.177, 23.43], [10.023, 1.687, 21.958], [4.577, 1.729, 19.826], [6.211, 1.686, 23.484], [3.403, 8.694, 23.434], [5.13, 5.311, 16.142], [1.989, 1.656, 19.676], [8.391, 3.433, 19.312], [3.315, 0.155, 16.111], [0.484, 1.693, 18.346], [7.177, 8.496, 15.716], [1.987, 7.029, 17.764], [8.284, -0.162, 19.33], [3.359, 3.441, 21.471], [3.408, 5.193, 23.425], [3.406, 1.696, 23.432], [10.025, 5.187, 21.958], [9.564, 7.602, 11.957], [1.763, 3.253, 17.701], [4.535, 5.123, 19.769], [10.021, 8.69, 21.961], [7.357, -0.067, 23.061], [7.264, 8.531, 19.254], [6.215, 5.186, 23.481], [4.775, 5.19, 21.952], [9.815, 5.154, 19.786], [0.637, 3.438, 21.673], [1.97, 8.806, 19.532], [4.462, 8.767, 19.862], [2.113, 3.44, 23.059], [4.771, 8.69, 21.959], [6.21, 8.686, 23.487], [3.358, -0.053, 21.477], [5.113, 9.13, 11.088], [3.174, 4.535, 14.25], [1.782, 0.188, 17.463], [0.458, 8.728, 17.953], [3.344, 6.654, 16.053], [2.514, 6.98, 13.664], [4.614, 8.948, 15.918], [4.877, 3.3, 15.142], [2.896, 2.26, 11.795], [7.974, 5.917, 15.37], [1.272, 5.361, 16.096], [1.234, 3.352, 15.466], [9.77, 6.762, 17.753], [4.294, 0.184, 17.867], [4.451, 3.304, 17.759], [6.124, 9.955, 14.59], [2.189, 9.148, 15.093], [5.133, 2.51, 12.921], [9.835, 3.417, 17.791]]}, "run_times": ["melt and quench of 2 cells with the learned potential PET-MAD, 64 runs (163 atoms): 2,073 to 5,103 s each on 4 vCPUs (AMD EPYC, Intel Xeon).", "r²SCAN relaxation in VASP, 128 runs (163 atoms): 1,079 to 4,768 s each on 16 vCPUs (AMD EPYC, Intel Xeon).", "HSE06 single point in VASP, 4 runs (163 atoms): 1,829 to 2,457 s each on 16 vCPUs (AMD EPYC, Intel Xeon)."]}